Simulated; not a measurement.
{"formula": "K3NaFeCl6", "space_group": "C2/c", "property": "electronic permittivity and Born charges", "method": {"name": "HSE06 perturbation theory, with the ions held, on the structure from r²SCAN+U+rVV10 (U = 2.5 eV on Fe), in its magnetic order", "program": "dft", "known_error": "In our tests of HSE06 on 15 magnetic insulators, beside four in which it gave no value or didn't finish, the electronic permittivity was typically 6% from the measured one, and no crystal's mean error was much over 10%, except in two compounds of Eu, whose values were 20 and 51% too high."}, "notes": ["The indices and the reflectance, at normal incidence, hold well below the gap and above the vibrations, and the polarisability is by Clausius and Mossotti's relation. A single permittivity is a mean over directions, and the single index and the reflectance follow from the mean electronic permittivity. The principal indices are listed lowest first, and the birefringence is their spread.", "Tensors have x along a and y in the plane of a and b, and a Born tensor is that of the atom at its site's listed position, with a row for each direction of the field. An element's sites are numbered in the structure's order.", "The structure's stability wasn't tested in HSE06.", "The remaining notes are on the crystal's structure and ground state.", "The crystal's structure is within 0.1 Å of space group R-3c.", "In our tests on five chlorides and bromides, the gap in r²SCAN with a U was up to 1.5 eV too narrow.", "r²SCAN+U+rVV10 can choose the wrong magnetic order, or give one to a crystal that really has none.", "With a U, an order of the d orbitals can distort a crystal far more than it really does."], "caution": "The crystal's structure or ground state is in some doubt; see the notes after the results.", "structure": {"cell": {"a": 11.337, "b": 11.904, "c": 8.281, "beta": 93.09}, "sites": [["K", "4e", 0, 0.1283, 0.25], ["K", "8f", 0.1914, 0.4383, 0.3727], ["Na", "4e", 0, 0.7489, 0.25], ["Fe", "4c", 0.25, 0.25, 0], ["Cl", "8f", 0.0661, 0.3555, 0.0464], ["Cl", "8f", 0.1263, 0.083, 0.9188], ["Cl", "8f", 0.2314, 0.314, 0.7084]], "relaxed_in": "r²SCAN+U+rVV10 (U = 2.5 eV on Fe)", "starting_structure": "a measured one from the Crystallography Open Database"}, "values": {"electronic_permittivity": 2.57, "refractive_index": 1.6, "principal_refractive_indices": [1.602, 1.602, 1.607], "birefringence": 0.005, "reflectance_below_the_gap": 0.054, "electronic_polarisability_Å3_per_formula_unit": 22.9, "electronic_permittivity_tensor": [[2.58, 0, 0], [0, 2.57, 0], [0, 0, 2.57]], "born_charges_e": [{"site": "K1", "mean": 1.2, "tensor": [[1.3, 0, -0.13], [0, 1.19, 0], [-0.14, 0, 1.12]]}, {"site": "K2", "mean": 1.2, "tensor": [[1.07, 0.05, -0.05], [0.06, 1.28, 0.11], [-0.04, 0.1, 1.24]]}, {"site": "Na", "mean": 1.07, "tensor": [[1.22, 0, 0.25], [0, 0.9, 0], [0.24, 0, 1.08]]}, {"site": "Fe", "mean": 2.09, "tensor": [[2.24, -0.07, 0.04], [-0.04, 2.05, 0.02], [0.04, 0.06, 1.98]]}, {"site": "Cl1", "mean": -1.13, "tensor": [[-1.4, 0.25, 0.09], [0.23, -1.04, -0.06], [0.08, -0.08, -0.96]]}, {"site": "Cl2", "mean": -1.12, "tensor": [[-1.11, -0.22, -0.1], [-0.23, -1.3, -0.11], [-0.1, -0.14, -0.97]]}, {"site": "Cl3", "mean": -1.12, "tensor": [[-0.95, 0.02, -0.02], [-0.01, -1.01, 0.18], [-0.01, 0.17, -1.41]]}]}, "measured": ["Measured on NaK3FeCl6 (rinneite): refractive index 1.589 (at 589 nm, single listed index).", "Measured on K3NaFeCl6 (phase not stated): refractive index 1.589.", "Measured on K3NaFeCl6 (rinneite, R-3c): size of the birefringence 0.001 (single crystal, at 589 nm)."], "ground_state": {"method": "r²SCAN+U+rVV10", "program": "dft", "energy_above_hull_meV_per_atom": 0, "magnetic_order": "antiferromagnetic", "kind_of_order_is_decided_in_this_method": false}, "notes_on_the_results": {"notes": ["The remaining notes are on the crystal's structure and ground state.", "The crystal's relaxation began in space group R-3c with 22 atoms in the primitive cell, and didn't keep that symmetry.", "The magnetic order is undecided, since the lowest states are too close to rank with confidence.", "The gap depends on the order: in r²SCAN+U+rVV10 and on the same k-points, another state, with a net moment of 4.0 μB per formula unit, has a gap that is 0.09 eV narrower."]}, "run_times": {"this_property": ["HSE06 single point (22 atoms, 9 k-points, spin-polarised): 15 min on 16 vCPUs (AMD EPYC).", "HSE06 DFPT permittivity and Born charges with their ground state (22 atoms, 9 k-points, further k-points of its own for the field's response, spin-polarised): 6.7 min on 32 vCPUs (AMD EPYC).", "Together these used 7.4 vCPU-hours."]}}